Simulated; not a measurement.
{"formula": "SrCo2Sb2", "space_group": "I4/mmm", "property": "plasma frequency and Fermi velocity", "method": {"name": "r²SCAN", "program": "The DFT code and BoltzTraP2 26.3.1", "known_error": "In our tests on 28 metals, its plasma frequencies missed the measured ones by 13% in the median and were mostly too high, most of all in the magnets Fe and FeSn, at 1.7 and 2.6 times the measured."}, "notes": ["BoltzTraP2 interpolated the bands from 180 irreducible k-points. The sums over the Fermi surface are at 300 K, without spin–orbit coupling. The plasma frequency is Drude's, unscreened. All electrons are taken to have one mean free path λ, which isn't calculated. Correlations that make electrons heavier are left out.", "These are the figures of the magnetic order that is given, and can change much with that order.", "The remaining notes are on the crystal's structure and ground state.", "r²SCAN puts the magnetic metals Cr, Fe and Co too low in energy beside many of their compounds, so one that has been made can seem unstable, most of all where that element is among its competing phases.", "r²SCAN can give a metal moments that are too large, or that the real one lacks, and can choose the wrong order."], "structure": {"cell": {"a": 4.384, "c": 11.01}, "sites": [["Sr", "2a", 0, 0, 0], ["Co", "4d", 0, 0.5, 0.25], ["Sb", "4e", 0, 0, 0.3583]], "relaxed_in": "r²SCAN", "starting_structure": "a calculated one from the Alexandria database"}, "values": {"plasma_frequency_eV": 3.97, "rms_fermi_velocity_1e5_m_per_s": 5.38, "resistivity_times_mean_free_path_1e-16_ohm_m2": 18.0, "lowest_plasma_frequency_eV": 3.75, "highest_plasma_frequency_eV": 4.39, "resistivity_times_mean_free_path_along_best_axis_1e-16_ohm_m2": 16.0, "resistivity_times_mean_free_path_along_worst_axis_1e-16_ohm_m2": 19.2, "spin_polarisation_of_current_percent": 53}, "ground_state": {"method": "r²SCAN", "program": "dft", "energy_above_hull_meV_per_atom": 159, "magnetic_order": "ferromagnetic"}, "notes_on_the_results": {"notes": ["The plasma frequency is 3.75 eV in the ab plane and 4.39 along c, with a root mean square of 3.97.", "The resistivity times λ is 19.2 × 10⁻¹⁶ Ω m² in the ab plane and 16.0 along c, with a harmonic mean of 18.0.", "The mean plasma frequency is 3.48 eV for the majority spin and 1.92 eV for the minority spin, which add in squares. In these sums the two spins have 0.21 and 0.23 states per eV and atom, with root-mean-square velocities of 6.83 and 3.60 × 10⁵ m/s. With one relaxation time, the current's spin polarisation is 53%, in favour of the majority spin."]}, "run_times": {"this_property": ["r²SCAN single point with band energies (5 atoms, 864 k-points, bands at 89 k-points, spin-polarised): 14 s on 4 vCPUs (AMD EPYC).", "r²SCAN single point with band energies, 2 runs (5 atoms, 864 k-points, spin-polarised): 10 s (bands at 180 k-points) and 15 s (bands at 320 k-points) on 16 vCPUs (AMD EPYC).", "BoltzTraP2, band interpolation and Boltzmann transport, 2 runs (5 atoms, 9 bands): 12 s (89 irreducible k-points) and 16 s (180 irreducible k-points) on 4 vCPUs (Intel Xeon).", "Together these used 9.5 vCPU-minutes."]}}